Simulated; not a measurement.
{"material": "amorphous SiO₂/largely crystalline HfO₂ with an oxide layer of 75% Nb and 25% Zr", "family": "dipole layers between amorphous silica and largely crystalline hafnia", "design": {"dopant": "Nb", "codopant": "Zr", "share": 25}, "added_cations_1e14_per_cm2": {"Nb": 5.44, "Zr": 1.81}, "method": "Learned potentials made this structure. NEP89 quenched the two films, and PET-MAD relaxed them, and then, with every mass set to 25 u, melted the middle of the stack at 5000 K, held it at 3200 K for 4.5 ps, cooled it to 1400 K in 9 ps and then to 100 K, and relaxed it. r²SCAN at 500 eV (PAW, Γ point, dipole correction) then relaxed it for up to 12 steps, towards 0.12 eV/Å. Atoms tagged 0 stayed where the potentials put them, and those tagged 2 moved as one body. The undoped stacks' and crystalline oxides' values were calculated beforehand in the DFT code, with the same PAW files. A threshold shift is the vacuum step of a blank, which is the same stack with a layer of HfO₂, less this stack's.", "check_against_measurements": "This method missed its check: for six elements, differences between mean shifts were 0.32 V off, where 0.25 was allowed and predicting no change gives 0.44. That supports a large change's direction, and not its size. The other quantities are unchecked. No measured shift was compared for Nb. No measured shift was compared for Zr.", "limits": "There is no silicon channel, gate metal or fixed charge, and the layer was put at the interface by hand. The potentials have no explicit long-range electrostatics. PET-MAD's energies favour large dipoles more than r²SCAN's do, so it probably exaggerates differences between layers. The slab's free faces can set its gap. The melt's height is fixed by an assumed volume for each oxide, which the added thickness mostly repeats.", "note": "This is one small glass. Its step scatters from glass to glass by 0.6 to 1.2 V, depending on the layer, so only the mean of many is a prediction. A state's shares are as the DFT code divides it among the atoms, and another division would give other shares.", "zero_of_the_shifts": "The blank only adds HfO₂ to HfO₂, which should shift nothing, yet its vacuum step lies 0.26 ± 0.05 V from that of the stack with no layer, for an unknown cause. So the zero of these shifts is unsure by about that much, and those from the blank were mostly more negative than the measured ones. This layer's mean shift is negative from the blank and positive from the stack with no layer, so the calculation doesn't show which way it moves a threshold.", "threshold_shift_of_all_cells_V": {"mean": -0.156, "standard_error": 0.06, "cells": 126, "mean_from_the_stack_with_no_layer": 0.112}, "r2SCAN": {"vacuum_step_hafnia_less_silica_eV": -1.293, "slab_gap_eV": 3.18, "highest_filled_state_shares": {"O": 0.93, "Si": 0.07, "Hf": 0.0, "Nb": 0.0, "Zr": 0.0}, "lowest_empty_state_shares": {"O": 0.33, "Si": 0.0, "Hf": 0.05, "Nb": 0.6, "Zr": 0.02}, "threshold_shift_V": 0.409, "largest_force_left_eV_per_angstrom": 0.082, "dopants": {"Nb": {"effective_coordination_number": 4.82, "oxygen_bond_angstrom": 1.931, "share_of_its_oxygens_on_Si": 0.18, "share_of_its_oxygens_on_Hf": 0.68}, "Zr": {"effective_coordination_number": 5.0, "oxygen_bond_angstrom": 2.046, "share_of_its_oxygens_on_Si": 0.1, "share_of_its_oxygens_on_Hf": 0.8}}, "Si_O_Si_bridges": 44, "oxygens_on_one_Si": 7, "O_O_bonds": 0}, "structure_from_the_learned_potentials": {"cell_angstrom": [10.5, 10.5, 30.0], "elements": "O Si O O O O Si O O O Si O O Si O O Si Si Si O O Si O O O Si Si O Si O O O Si O O Si Si O O Si O Si O Si O O O O Si Si O O Si O O Si O O Si O O O O O O O Si O O O Si O O O Hf O O O O O Hf O O Hf O O Hf O O O Hf O O O Hf O O O Hf O Hf O O O O O O O O O O O Hf O O Hf Hf Hf O O Hf O O Hf Hf Hf Hf Hf Hf Hf O O O Hf Hf Hf O O O O O O Hf O O O Nb Nb O O O Nb O O O O Zr O O O O O O O Nb Nb O Nb Zr O O", "tags": "010010001011001101110100101100110100100110001000000100100001011101101111112212221112112212212112212111222112122222112122222121222111111121111212111111111111111111111111111", "positions_angstrom": [[7.891, 5.193, 6.553], [9.423, 1.735, 10.54], [6.822, 0.282, 8.282], [1.609, 0.13, 8.233], [1.809, 1.714, 10.521], [0.536, 1.276, 6.112], [8.693, 3.921, 7.217], [8.406, 7.182, 8.254], [3.86, 8.97, 12.268], [0.491, 7.145, 8.146], [9.116, 4.594, 10.334], [7.871, 1.783, 10.087], [2.058, 3.404, 5.603], [9.74, 7.282, 9.193], [9.861, 6.044, 10.258], [6.954, 8.876, 10.214], [4.563, 2.6, 8.491], [4.623, 7.725, 13.067], [2.906, 5.405, 11.834], [6.749, 5.129, 13.836], [5.439, 8.671, 7.986], [9.775, 9.36, 11.515], [3.94, 5.146, 5.464], [1.858, 6.798, 5.873], [2.908, 3.777, 12.057], [4.308, 0.776, 6.163], [8.14, 5.034, 13.022], [0.416, 8.605, 12.378], [6.03, 9.64, 9.136], [7.02, 7.79, 6.08], [6.091, 10.29, 12.29], [3.808, 1.201, 12.074], [7.302, 1.797, 8.549], [9.802, 8.686, 10.026], [4.41, 7.724, 5.718], [0.564, 7.515, 6.55], [6.918, 8.947, 11.845], [9.622, 7.086, 5.922], [4.414, 2.258, 5.414], [3.115, 2.394, 11.222], [9.811, 0.498, 11.52], [1.221, 1.483, 9.035], [6.127, 2.892, 8.589], [3.434, 6.524, 6.2], [9.887, 3.257, 10.943], [3.928, 3.719, 7.537], [5.436, 10.142, 5.805], [4.317, 1.161, 7.754], [8.194, 6.815, 6.674], [3.628, 3.622, 5.948], [8.135, 2.38, 7.265], [0.905, 8.056, 14.929], [0.884, 2.815, 6.532], [3.536, 6.479, 7.81], [10.128, 1.366, 9.142], [1.424, 10.497, 6.611], [8.848, 4.271, 8.778], [2.868, 0.084, 5.875], [5.616, 8.594, 6.369], [1.446, 5.989, 12.241], [0.703, 9.109, 6.292], [6.14, 7.68, 12.472], [0.723, 5.453, 14.712], [4.786, 10.241, 10.052], [10.112, 3.799, 6.444], [4.021, 2.802, 9.966], [4.228, 5.896, 9.12], [1.507, 2.741, 8.048], [5.71, 5.742, 9.385], [8.426, 8.999, 12.337], [4.576, 10.327, 11.677], [3.09, 5.703, 10.24], [1.092, 8.895, 18.775], [1.405, 5.908, 19.017], [10.078, 0.638, 23.056], [8.33, 10.022, 22.77], [2.964, 8.746, 17.137], [6.578, 9.7, 24.581], [8.329, 7.299, 22.578], [8.325, 2.049, 22.57], [8.379, 7.91, 17.184], [6.57, 3.418, 20.687], [4.999, 0.504, 15.768], [4.827, 8.553, 24.159], [1.046, 1.003, 18.876], [6.53, 8.674, 20.689], [1.326, 8.555, 24.162], [1.326, 4.776, 22.772], [6.44, 0.846, 20.926], [4.827, 10.023, 22.767], [8.326, 3.3, 24.156], [4.741, 9.354, 19.036], [8.328, 4.774, 22.77], [3.094, 0.887, 20.701], [8.292, 7.516, 20.536], [3.078, 2.007, 24.526], [3.082, 7.259, 24.534], [3.352, 1.018, 17.785], [6.577, 5.888, 23.061], [1.366, 0.14, 16.24], [9.981, 10.18, 19.376], [6.588, 9.084, 17.226], [4.825, 4.775, 22.771], [6.574, 7.26, 24.529], [6.576, 2.008, 24.524], [10.166, 0.978, 20.968], [9.711, 9.497, 17.052], [4.823, 7.3, 22.574], [2.883, 8.647, 20.604], [4.825, 2.049, 22.57], [10.073, 2.006, 24.529], [1.326, 10.024, 22.769], [3.076, 0.638, 23.055], [1.324, 7.302, 22.58], [8.711, 4.57, 16.446], [8.444, 2.497, 20.415], [8.328, 8.552, 24.16], [6.482, 4.988, 19.224], [3.076, 9.701, 24.582], [1.323, 2.051, 22.572], [4.826, 3.3, 24.156], [10.079, 9.699, 24.585], [10.074, 7.257, 24.538], [2.837, 10.059, 19.055], [10.076, 5.89, 23.064], [1.205, 7.418, 20.445], [1.325, 3.302, 24.158], [6.579, 0.637, 23.054], [3.076, 5.89, 23.063], [6.649, 10.168, 19.213], [2.988, 6.191, 21.021], [3.083, 3.437, 20.95], [8.344, 8.966, 19.064], [9.963, 5.232, 18.465], [4.716, 7.744, 20.522], [4.932, 2.262, 20.406], [6.576, 4.448, 24.584], [4.711, 6.304, 19.178], [2.079, 3.196, 18.807], [8.39, 1.002, 19.08], [3.391, 3.013, 16.295], [10.076, 4.447, 24.586], [1.732, 2.117, 17.006], [3.075, 4.448, 24.586], [6.002, 5.456, 17.212], [9.134, 6.381, 13.18], [1.007, 8.914, 16.608], [10.3, 3.984, 15.289], [7.648, 6.896, 15.675], [8.325, 4.008, 19.04], [0.798, 2.479, 15.142], [7.031, 5.061, 15.784], [3.936, 6.284, 12.727], [10.388, 3.411, 20.364], [0.368, 3.838, 17.216], [10.083, 8.715, 20.807], [4.797, 9.121, 16.326], [8.037, 6.485, 18.711], [6.249, 3.133, 16.039], [4.644, 8.059, 14.653], [5.715, 1.409, 18.548], [4.794, 3.716, 18.882], [9.946, 6.162, 20.708], [10.163, 6.904, 17.312], [0.381, 6.976, 13.421], [1.423, 2.342, 20.413], [9.016, 3.892, 13.816], [4.934, 2.076, 16.825], [3.152, 4.894, 19.454], [6.668, 6.124, 20.931], [7.934, 4.792, 11.438]]}, "structure_after_r2SCAN": {"cell_angstrom": [10.5, 10.5, 30.0], "elements": "O Si O O O O Si O O O Si O O Si O O Si Si Si O O Si O O O Si Si O Si O O O Si O O Si Si O O Si O Si O Si O O O O Si Si O O Si O O Si O O Si O O O O O O O Si O O O Si O O O Hf O O O O O Hf O O Hf O O Hf O O O Hf O O O Hf O O O Hf O Hf O O O O O O O O O O O Hf O O Hf Hf Hf O O Hf O O Hf Hf Hf Hf Hf Hf Hf O O O Hf Hf Hf O O O O O O Hf O O O Nb Nb O O O Nb O O O O Zr O O O O O O O Nb Nb O Nb Zr O O", "tags": "010010001011001101110100101100110100100110001000000100100001011101101111112212221112112212212112212111222112122222112122222121222111111121111212111111111111111111111111111", "positions_angstrom": [[7.891, 5.193, 6.553], [9.421, 1.725, 10.549], [6.822, 0.282, 8.282], [1.609, 0.13, 8.233], [1.801, 1.704, 10.521], [0.536, 1.276, 6.112], [8.693, 3.921, 7.217], [8.406, 7.182, 8.254], [3.842, 8.916, 12.215], [0.491, 7.145, 8.146], [9.096, 4.582, 10.328], [7.872, 1.776, 10.085], [2.058, 3.404, 5.603], [9.74, 7.282, 9.193], [9.826, 6.048, 10.272], [6.932, 8.856, 10.22], [4.563, 2.6, 8.491], [4.582, 7.679, 13.039], [2.903, 5.345, 11.797], [6.554, 5.013, 13.708], [5.439, 8.671, 7.986], [9.757, 9.33, 11.51], [3.94, 5.146, 5.464], [1.858, 6.798, 5.873], [2.922, 3.729, 12.061], [4.308, 0.776, 6.163], [7.974, 4.95, 12.941], [0.362, 8.492, 12.34], [6.03, 9.64, 9.136], [7.02, 7.79, 6.08], [6.062, 10.254, 12.294], [3.784, 1.15, 12.078], [7.302, 1.797, 8.549], [9.776, 8.696, 10.002], [4.41, 7.724, 5.718], [0.564, 7.515, 6.55], [6.892, 8.916, 11.851], [9.622, 7.086, 5.922], [4.414, 2.258, 5.414], [3.118, 2.353, 11.223], [9.807, 0.472, 11.52], [1.221, 1.483, 9.035], [6.127, 2.892, 8.589], [3.434, 6.524, 6.2], [9.878, 3.255, 10.951], [3.928, 3.719, 7.537], [5.436, 10.142, 5.805], [4.317, 1.161, 7.754], [8.194, 6.815, 6.674], [3.628, 3.622, 5.948], [8.135, 2.38, 7.265], [0.723, 7.832, 14.857], [0.884, 2.815, 6.532], [3.536, 6.479, 7.81], [10.128, 1.372, 9.147], [1.424, 10.497, 6.611], [8.848, 4.271, 8.778], [2.868, 0.084, 5.875], [5.616, 8.594, 6.369], [1.424, 5.898, 12.161], [0.703, 9.109, 6.292], [6.121, 7.649, 12.494], [0.583, 5.246, 14.569], [4.782, 10.239, 10.042], [10.112, 3.799, 6.444], [4.026, 2.757, 9.969], [4.261, 5.88, 9.093], [1.507, 2.741, 8.048], [5.753, 5.741, 9.298], [8.403, 8.986, 12.333], [4.557, 10.287, 11.666], [3.139, 5.62, 10.21], [0.815, 8.699, 18.688], [1.129, 5.704, 18.91], [9.793, 0.456, 22.939], [8.046, 9.84, 22.652], [2.677, 8.529, 17.059], [6.294, 9.518, 24.464], [8.044, 7.117, 22.46], [8.041, 1.867, 22.452], [8.107, 7.738, 17.083], [6.296, 3.234, 20.558], [4.798, 0.369, 15.653], [4.543, 8.371, 24.041], [0.794, 0.806, 18.772], [6.252, 8.49, 20.576], [1.042, 8.372, 24.044], [1.042, 4.594, 22.654], [6.154, 0.663, 20.815], [4.542, 9.841, 22.649], [8.042, 3.118, 24.038], [4.476, 9.141, 18.887], [8.044, 4.592, 22.652], [2.827, 0.707, 20.58], [8.019, 7.33, 20.425], [2.794, 1.825, 24.408], [2.798, 7.077, 24.417], [3.122, 0.784, 17.648], [6.293, 5.706, 22.943], [1.104, -0.075, 16.18], [9.71, 9.993, 19.272], [6.357, 8.943, 17.13], [4.541, 4.593, 22.653], [6.29, 7.078, 24.412], [6.292, 1.826, 24.406], [9.897, 0.806, 20.85], [9.445, 9.31, 16.948], [4.539, 7.118, 22.457], [2.62, 8.463, 20.492], [4.541, 1.867, 22.452], [9.789, 1.824, 24.411], [1.042, 9.842, 22.651], [2.792, 0.456, 22.937], [1.04, 7.12, 22.462], [8.527, 4.418, 16.369], [8.175, 2.316, 20.301], [8.044, 8.37, 24.043], [6.219, 4.801, 19.102], [2.792, 9.518, 24.464], [1.039, 1.869, 22.454], [4.541, 3.118, 24.038], [9.794, 9.517, 24.468], [9.79, 7.075, 24.42], [2.566, 9.854, 18.941], [9.792, 5.708, 22.946], [0.936, 7.228, 20.334], [1.041, 3.12, 24.04], [6.295, 0.455, 22.936], [2.792, 5.708, 22.945], [6.384, 9.978, 19.11], [2.722, 6.007, 20.894], [2.8, 3.268, 20.845], [8.083, 8.788, 18.974], [9.691, 5.044, 18.338], [4.449, 7.543, 20.4], [4.66, 2.074, 20.286], [6.292, 4.266, 24.466], [4.445, 6.108, 19.048], [1.864, 2.968, 18.692], [8.12, 0.823, 18.981], [3.145, 2.821, 16.188], [9.792, 4.265, 24.468], [1.499, 1.904, 16.894], [2.791, 4.266, 24.468], [5.804, 5.266, 17.08], [8.998, 6.275, 13.1], [0.737, 8.692, 16.538], [10.119, 3.825, 15.194], [7.434, 6.714, 15.56], [8.064, 3.817, 18.929], [0.552, 2.278, 15.044], [6.842, 4.873, 15.658], [3.911, 6.24, 12.686], [10.14, 3.234, 20.217], [0.161, 3.655, 17.117], [9.817, 8.532, 20.708], [4.534, 9.028, 16.304], [7.773, 6.305, 18.603], [6.034, 2.96, 15.939], [4.507, 7.983, 14.625], [5.454, 1.221, 18.442], [4.529, 3.523, 18.746], [9.672, 5.979, 20.598], [9.909, 6.744, 17.215], [0.269, 6.817, 13.317], [1.164, 2.152, 20.302], [8.793, 3.788, 13.762], [4.709, 1.928, 16.719], [2.879, 4.706, 19.321], [6.384, 5.946, 20.809], [7.842, 4.722, 11.35]]}, "run_times": ["melt and quench of 2 cells with the learned potential PET-MAD, 64 runs (171 atoms): 4,089 to 6,558 s each on 4 vCPUs (AMD EPYC).", "r²SCAN relaxation, 128 runs (171 atoms): 105 to 1,025 s each on 16 vCPUs (AMD EPYC, Intel Xeon).", "HSE06 single point, 4 runs (171 atoms): 503 to 756 s each on 16 vCPUs (AMD EPYC)."]}